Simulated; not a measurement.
{"formula": "KSn2Cl5", "space_group": "I4/mcm", "property": "Seebeck coefficient against doping and temperature", "of": {"carriers": "electrons"}, "method": {"name": "Boltzmann equation at a constant relaxation time, on HSE06's bands with spin–orbit coupling, as our own script fitted them to its levels and r²SCAN's", "program": "The DFT code and BoltzTraP2 26.3.1", "known_error": "In our only tests with gaps over 1 eV in r²SCAN, on three oxides and TiCoSb, whose gaps reach 2.2 eV, it fell short of all 14 measured coefficients, typically by a third."}, "notes": ["BoltzTraP2 interpolated the bands from 163 k-points that symmetry leaves distinct, and misses further points near the edges by about 2 meV.", "Each mass is that of one parabolic band with as many electrons and the same conductivity or Seebeck coefficient.", "While one sign of carrier conducts, the coefficient depends on how the relaxation time changes with energy, and not on its length. The second set of values has scattering in proportion to the density of states, which in doped crystals missed measurements by more, nearly always falling short, and sometimes had the wrong sign.", "Doping only moves the Fermi level in the static crystal's bands, which is crude at 10²¹ per cm³. Phonon drag and polarons are left out, and whether the crystal can be so doped or so heated isn't calculated.", "The remaining notes are on the crystal's structure and ground state.", "The gap of a halide in r²SCAN+rVV10 is typically 25 to 35% too narrow, by our tests."], "caution": "Some of these results are doubtful; see the notes after them.", "structure": {"cell": {"a": 7.92, "c": 13.712}, "sites": [["K", "4a", 0, 0, 0.25], ["Sn", "8h", 0.1723, 0.6723, 0], ["Cl", "4c", 0, 0, 0], ["Cl", "16l", 0.168, 0.668, 0.3626]], "relaxed_in": "r²SCAN+rVV10", "starting_structure": "a calculated one from the Materials Project"}, "values": {"net_doping_per_cm3": [1e+18, 1e+19, 1e+20, 1e+21], "seebeck_coefficient_microvolt_per_K": {"300 K": [-512, -314, -129, -72], "600 K": [-615, -417, -231, -113], "900 K": [-691, -493, -301, -143]}, "seebeck_coefficient_with_scattering_by_density_of_states_microvolt_per_K": {"300 K": [-471, -276, -96, 13], "600 K": [-549, -351, -158, -34], "900 K": [-609, -411, -218, -77]}, "seebeck_coefficient_by_axis_microvolt_per_K": {"a": {"300 K": [-512, -314, -129, -71], "600 K": [-614, -417, -231, -113], "900 K": [-691, -493, -301, -143]}, "c": {"300 K": [-468, -274, -135, -84], "600 K": [-661, -466, -294, -147], "900 K": [-754, -557, -365, -185]}}, "conductivity_over_relaxation_time_1e18_per_ohm_m_s": {"300 K": [0.049, 0.48, 4.4, 28], "600 K": [0.039, 0.39, 3.7, 27], "900 K": [0.032, 0.32, 3.1, 25]}, "conductivity_over_relaxation_time_by_axis_1e18_per_ohm_m_s": {"a": {"300 K": [0.073, 0.72, 6.6, 42], "600 K": [0.059, 0.58, 5.5, 40], "900 K": [0.048, 0.48, 4.6, 37]}, "c": {"300 K": [0.00054, 0.0051, 0.034, 0.56], "600 K": [0.00043, 0.0043, 0.042, 0.51], "900 K": [0.00046, 0.0046, 0.047, 0.51]}}, "fermi_level_above_the_conduction_band_bottom_eV": {"300 K": [-0.09, -0.03, 0.05, 0.22], "600 K": [-0.25, -0.12, 0.01, 0.19], "900 K": [-0.43, -0.25, -0.06, 0.17]}, "conductivity_mass_in_electron_masses": {"300 K": [0.58, 0.58, 0.64, 0.99], "600 K": [0.72, 0.72, 0.77, 1.1], "900 K": [0.88, 0.88, 0.92, 1.1]}, "seebeck_mass_in_electron_masses": {"300 K": [1.1, 1.1, 1.1, 2.5], "600 K": [1.3, 1.3, 1.3, 2.1], "900 K": [1.5, 1.5, 1.6, 1.9]}, "highest_power_factor_over_relaxation_time_1e10_W_per_m_K2_s": {"300 K": 15, "600 K": 34, "900 K": 51}, "doping_at_that_power_factor_per_cm3": {"300 K": 1e+21, "600 K": 1e+21, "900 K": 1e+21}, "seebeck_coefficient_at_that_power_factor_microvolt_per_K": {"300 K": -72, "600 K": -113, "900 K": -145}, "with_a_coefficient_of_at_least_100_microvolt_per_K": {"highest_power_factor_over_relaxation_time_1e10_W_per_m_K2_s": {"300 K": 7.7}, "doping_at_that_power_factor_per_cm3": {"300 K": 6e+19}, "seebeck_coefficient_at_that_power_factor_microvolt_per_K": {"300 K": -163}}, "gap_of_these_bands_eV": 3.68}, "ground_state": {"method": "r²SCAN+rVV10", "program": "dft", "energy_above_hull_meV_per_atom": 0, "magnetic_order": "none"}, "notes_on_the_results": {"notes": ["The bands are r²SCAN's, corrected by a fit to HSE06's own levels at 35 k-points. Near the edges the fit misses a point that is left out of it by about 1 meV, on average.", "The bands have a gap of 3.68 eV, against a gap of 3.13 eV in r²SCAN with spin–orbit coupling.", "Within 0.3 eV of their bottom, the conduction bands have minima at the zone-boundary point k = (0, 0, 1) (one valley), at the zone-boundary point k = (0, 0, 1) (one valley, 0.24 eV higher) and at the zone-boundary point k = (0.5, 0.5, 0.5) (2 valleys, 0.25 eV higher). Here k is in the reciprocal axes of the conventional cell. Valleys with a barrier of under 15 meV between them count as one.", "The values without an axis are for grains of all orientations side by side. It can conduct under 5% as well along c as it does at best, so the coefficient there is of little use.", "The highest power factor is sought among the dopings of 10¹⁷ to 10²¹ per cm³ that give the coefficient the carriers' own sign, and leave the Fermi level within 0.5 eV of the gap. At 300 and 600 K it is still rising at one of those limits. At 300 K its coefficient is under 100 μV/K in size, so the carriers' own conduction of heat would leave a poor thermoelectric."]}, "run_times": {"this_property": ["r²SCAN single point, 2 runs (16 atoms): 10 s (3×3×3 k-mesh) and 18 s (5×5×5 k-mesh) on 4 vCPUs (AMD EPYC).", "r²SCAN single point with band energies, 2 runs (16 atoms, 3×3×3 k-mesh): 6 s (bands at 32 k-points) and 11 s (bands at 42 k-points) on 16 vCPUs (AMD EPYC).", "r²SCAN+SOC single point with band energies, 6 runs (16 atoms, 3×3×3 k-mesh): from 13 s (bands at 5 k-points) to 86 s (bands at 70 k-points) on 16 vCPUs (Intel Xeon), summing to 4.8 min.", "Gaussian-process model of a hybrid's correction to the bands, 3 runs: 1 s each on 4 vCPUs (AMD EPYC), summing to 3 s.", "HSE06+SOC single point with band energies, 3 runs (16 atoms, 16 k-points, light settings): from 1.9 min (bands at 9 k-points) to 2.3 min (bands at 12 k-points) on 32 vCPUs (Intel Xeon), summing to 6.1 min.", "BoltzTraP2, band interpolation and Boltzmann transport (16 atoms, 9 bands, 163 irreducible k-points): 2 s on 4 vCPUs (AMD EPYC).", "BoltzTraP2, band interpolation and search for valleys (16 atoms, 9 bands, 163 irreducible k-points): 1 s on 4 vCPUs (AMD EPYC).", "Together these used 4.7 vCPU-hours."]}}